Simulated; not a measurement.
{"formula": "La2Sc2Bi2P", "space_group": "I4/mmm", "property": "orbital make-up of the electronic states", "method": {"name": "r²SCAN+rVV10, with Löwdin's projections of the states", "program": "our DFT code", "known_error": "In our tests on 61 crystals, our DFT code and VASP agreed within 0.05 eV on a centre and 1 point on a share nine times in ten, but another choice of orbitals often changes a share by 10 to 60% of itself, and typically moves a centre by 0.1 eV, or by 0.3 for an early metal's d and 0.7 for a metal's p."}, "notes": ["Our DFT code projects the states on free atoms' orbitals, made orthogonal by Löwdin's method, and our own script averages over energy, so counts and shares are approximate.", "A shell's centre is the mean energy of the middle 80% of its filled states, over all its element's atoms, and its marks are the means around their 10% and 90% points. Its count includes its share of the bonds, so a formally empty shell has one too.", "Energies are from the Fermi level, and states are counted down to −12 eV, or −17 for La 5d, Sc 3d, Bi 6s, Bi 6p and P 3p. A shell may have gaps between its marks, so its centre is a mean and needn't be a level. Weight in a distant band can pull a mark far out, and the centre too.", "Densities of states are of both spins, and are converged to about 5%, except beside narrow peaks and in dips. Those at the Fermi level are averaged over about 0.1 eV, so beside a steep edge they take in its tail.", "The rest of the states lies in shells that aren't named, such as most elements' outer s, or in no orbital, as between the atoms. Most metals' empty p shells aren't projected on, so their neighbours' counts and shares take in part of that weight.", "The d shells of La and Sc are wide enough to take in part of the neighbours' states, so their weight in the filled states and at the Fermi level can be too high.", "The f shell of La is empty in the free atom, so its count is mixed in from other states, and its weight in the filled states and at the Fermi level depends much on the projection.", "These states are calculated without spin–orbit coupling, which would split Bi 6p."], "structure": {"cell": {"a": 4.872, "c": 16.793}, "sites": [["La", "4e", 0, 0, 0.1695], ["Sc", "4c", 0, 0.5, 0], ["Bi", "4e", 0, 0, 0.3705], ["P", "2a", 0, 0, 0]], "relaxed_in": "r²SCAN+rVV10", "starting_structure": "a calculated one from the Alexandria database"}, "values": {"filled_shells": {"La 5d": {"electrons_per_atom": 2.2, "centre_eV": -2.12, "lower_mark_eV": null, "upper_mark_eV": -0.2}, "La 4f": {"electrons_per_atom": 0.2, "centre_eV": -1.83, "lower_mark_eV": -4.8, "upper_mark_eV": -0.1}, "Sc 3d": {"electrons_per_atom": 1.9, "centre_eV": -2.47, "lower_mark_eV": null, "upper_mark_eV": -0.2}, "Bi 6s": {"electrons_per_atom": 1.6, "centre_eV": -11.23, "lower_mark_eV": -11.6, "upper_mark_eV": -10.8}, "Bi 6p": {"electrons_per_atom": 3.8, "centre_eV": -2.79, "lower_mark_eV": -4.1, "upper_mark_eV": -1.9}, "P 3p": {"electrons_per_atom": 3.8, "centre_eV": -3.83, "lower_mark_eV": -5.1, "upper_mark_eV": -2.5}}, "states_at_the_fermi_level_per_eV_per_atom": 0.79, "mean_states_per_eV_per_atom_in_ranges_from_the_fermi_level": {"−1.5 to 0 eV": 0.32, "−0.3 to 0 eV": 0.7, "0 to 0.3 eV": 0.97, "0 to 1.5 eV": 1.23}, "shares_at_the_fermi_level_percent": {"La 5d": 41, "Sc 3d": 39, "La 4f": 5, "Bi 6p": 4, "P 3p": 2, "the rest": 8}, "states_at_the_fermi_level_per_eV_per_atom_of_its_element": {"La 5d": 1.13, "La 4f": 0.14, "Sc 3d": 1.09, "Bi 6s": 0.014, "Bi 6p": 0.12, "P 3p": 0.12}}, "ground_state": {"method": "r²SCAN+rVV10", "program": "our DFT code", "energy_above_hull_meV_per_atom": 98, "magnetic_order": "none"}, "notes_on_the_results": {"notes": ["Part of La 5d lies far down, among the s bands, which pull its lower mark down to −7.1 eV, so that isn't given as a value.", "Part of Sc 3d lies far down, among the s bands, which pull its lower mark down to −6.9 eV, so that isn't given as a value.", "Within 1.5 eV of the Fermi level the density of states, per eV and atom and averaged over about 0.1 eV, is highest (3.29) at the upper end of that range. Within 1.5 eV of the Fermi level it is lowest (0.025) at −0.95 eV."]}, "run_times": {"this_property": ["Our DFT code, r²SCAN+rVV10 single point with density of states (7 atoms, 8×8×8 k-mesh, 14×14×14 k-mesh for the density of states): 28 s on 16 vCPUs (AMD EPYC)."]}}